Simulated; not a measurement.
{"formula": "Ti2RuAl3", "space_group": "P6_3/mmc", "property": "optical response and colour of a metal", "method": {"name": "r²SCAN", "program": "dft", "known_error": "In our tests on 21 metals, its reflectance near 633 nm missed the measured one by 4 percentage points in the median, but by 19 to 28 in copper, TiN and AuAl₂, and in an earlier test by 38 in VN."}, "notes": ["The spectrum is that of independent particles, without local fields or spin–orbit coupling. The free electrons' damping isn't calculated, but taken as 0.1 eV. The transitions between bands are smeared by 0.1 eV, and their lifetimes, which would smooth peaks and dips, are left out.", "A reflectance is a flat surface's at normal incidence, and the colour is that of its mirror reflection in daylight. They and ε are means over polarisations. The film is free-standing and has that mean ε, and the sunlight is AM1.5G. The sphere is far smaller than the wavelength, and a value for a range is a mean over photon energy.", "These are the figures of the magnetic order that is given, and can change much with that order. The plasma energy and colour can be far off if the moments are false.", "The lowest plasmon is taken as the first energy at which ε₁ rises through zero with an ε₂ under 2, or under 5 if that zero is sharp. The strongest peak of energy loss can lie far higher. Over 8 eV ε₁ often grazes zero, so the plasmon can be many eV wide, and another zero could have counted. Its energy hasn't been tested against measurement."], "caution": "The crystal's structure or ground state is in some doubt; see the notes after the results.", "values": {"unscreened_plasma_energy_of_free_electrons_eV": 2.69, "least_unscreened_plasma_energy_over_polarisations_eV": 1.87, "polarisation_of_plasmon_and_onset": "along c", "lowest_plasmon_eV": 18.23, "interband_onset_eV": null, "reflectance_percent": {"450 nm": 52, "550 nm": 54, "633 nm": 59, "650 nm": 61}, "permittivity_at_633_nm": {"ε1": -4.6, "ε2": 21}, "interband_ε2": {"0.5 eV": 47, "0.75 eV": 44, "1 eV": 40, "1.25 eV": 40, "1.5 eV": 36, "2 eV": 20, "3 eV": 12, "5 eV": 9.3}, "plasmonic_quality_−ε1/ε2_at_633_nm": 0.22, "colour_CIELAB": {"L*": 79, "a*": 1, "b*": 3, "C*": 3}, "sunlight_absorbed_by_an_opaque_piece_percent": 42, "daylight_through_a_10_nm_film_percent": 23, "width_of_hyperbolic_range_eV": 0.0, "absorption_of_a_small_sphere_in_water_um2_per_um3": {"400 to 700 nm": 16, "700 to 1350 nm": 3.8}, "mean_interband_ε2_from_800_to_2500_nm": 41}, "structure": {"cell": {"a": 5.111, "c": 8.18}, "sites": [["Ti", "4f", "1/3", "2/3", 0.0561], ["Ru", "2a", 0, 0, 0], ["Al", "6h", 0.8323, 0.6646, 0.25]], "relaxed_in": "r²SCAN", "starting_structure": "a calculated one from the Alexandria database"}, "ground_state": {"method": "r²SCAN", "program": "dft", "energy_above_hull_meV_per_atom": 64, "magnetic_order": "ferromagnetic"}, "notes_on_the_results": {"notes": ["The free electrons' plasma energy is 2.69 eV (1.9 across c and 3.8 along c). The plasmon is given for light polarised along c, where the crystal conducts best. That polarisation's ε₁ first rises through zero at 0.97 eV, but with an ε₂ of 35 that is too damped to count as a plasmon. The lowest zero that is sharp, or has little loss, is the plasmon at 18.23 eV.", "Up to 8 eV, the mean ε₂ of the transitions between bands has local peaks of 11 at 4.7 eV and 11 at 5.6 eV. For light polarised along c, the ε₂ of the transitions between bands is already over 1 at 0.3 eV, the lowest energy that is looked at, so no onset is given. A clear window, in which it stays under 1 just above the plasmon, is looked for only where the plasmon lies under 5 eV.", "At 633 nm, depending on the polarisation, it reflects 60% across c and 58% along c, a contrast of 2 points.", "Between 0.5 and 5 eV, a small sphere of it in water absorbs with its most prominent peak at 4.08 eV, where its cross-section for each volume is 44 μm² per μm³ and ε is −1.7 + 8.0i for the polarisation that absorbs most. The sphere's plasmon needs ε₁ near −3.5 and a small ε₂.", "From 0.3 eV, the lowest energy that is looked at, to 0.97 eV, ε₁ is negative for one polarisation and positive for another, and that is the widest of several such stretches. But to count as hyperbolic it has to be larger in size than ε₂ in both, and no such range is 0.05 eV wide. Within that stretch it comes nearest at 0.36 eV, where ε is 25 + 46i across c and −48 + 83i along c.", "The remaining notes are on the crystal's structure and ground state.", "DFT often gives a metal weak moments that the real one lacks, so this one's may not be real."]}, "run_times": {"this_property": ["r²SCAN single point with independent-particle optics (12 atoms, 600 k-points, 139 bands, k·p interpolation between the k-points, spin-polarised): 76 s on 16 vCPUs (AMD EPYC)."]}}